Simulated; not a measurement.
{"formula": "Ag4TeSe2", "space_group": "P1", "property": "effective masses", "method": {"name": "r²SCAN without spin–orbit coupling or phonons, as the bare bands' conductivity masses, averaged over each edge's carriers at 300 K", "program": "The DFT code and BoltzTraP2 26.3.1"}, "notes": ["A carrier's mass is the harmonic mean over directions.", "The distance to the next band is the least at one k-point, among the states within 0.1 eV of the edge.", "Spin–orbit coupling on its heavy atoms can change the masses markedly.", "Coordinates of k are in the reciprocal axes of the conventional cell.", "The remaining notes are on the crystal's structure and ground state.", "r²SCAN puts Cu's and Ag's filled d levels too high, so such a compound's gap is typically 0.6 to 1.1 eV too narrow, and can close."], "caution": "Some of these results are doubtful; see the notes after them.", "values": {"electron_mass_mₑ": 0.24, "electron_masses_by_direction_mₑ": {"at 8° from [1−11]": 0.18, "at 16° from [1−1−1]": 0.21, "at 13° from [110]": 0.5}, "electron_density_of_states_mass_mₑ": 0.41, "effective_density_of_conduction_states_at_300_K_per_cm3": 6.6e+18, "conduction_bottom_at": "near k = (0.24, −0.25, 0.03)", "distance_to_the_next_conduction_band_eV": 0.24, "hole_mass_mₑ": 0.94, "hole_masses_by_direction_mₑ": {"at 8° from a": 0.46, "at 9° from the normal to the ac plane": 1.8, "at 10° from c": 2.2}, "hole_density_of_states_mass_mₑ": 2.3, "effective_density_of_valence_states_at_300_K_per_cm3": 8.7e+19, "valence_top_at": "near k = (0.53, 0.01, −0.25)", "distance_to_the_next_valence_band_eV": 0.11}, "structure": {"cell": {"a": 6.46, "b": 6.595, "c": 8.946, "alpha": 114.91, "beta": 102.19, "gamma": 96.98}, "sites": [["Ag", "1a", 0, 0, 0], ["Ag", "1a", -0.0071, 0.1, 0.4292], ["Ag", "1a", -0.0212, 0.4931, 0.95], ["Ag", "1a", 0.07, 0.7106, 0.5234], ["Ag", "1a", 0.4442, 0.1371, 0.015], ["Ag", "1a", 0.5738, 0.6783, 0.8813], ["Ag", "1a", 0.2891, 0.5231, 0.2554], ["Ag", "1a", 0.6822, 0.3515, 0.5845], ["Te", "1a", 0.4405, 0.0752, 0.693], ["Te", "1a", 0.6134, 0.7846, 0.2157], ["Se", "1a", 0.138, 0.4796, 0.7135], ["Se", "1a", 0.3194, 0.1352, 0.2755], ["Se", "1a", 0.7409, 0.8278, 0.6916], ["Se", "1a", 0.8514, 0.4545, 0.1899]], "relaxed_in": "r²SCAN", "starting_structure": "a calculated one from the Alexandria database"}, "ground_state": {"method": "r²SCAN", "program": "dft", "energy_above_hull_meV_per_atom": 38, "magnetic_order": "none"}, "notes_on_the_results": {"notes": ["The gap of these bands, 0.49 eV, is well under HSE06's with spin–orbit coupling, 0.84, so a light band's mass is probably too light.", "The remaining notes are on the crystal's structure and ground state.", "The crystal's relaxation moved far from the starting structure."], "on_the_method": {"known_error": "These bands' gap is far from HSE06's, which our tests don't cover, and a light band's mass can then be off by a factor of two or more."}}, "run_times": {"this_property": ["r²SCAN single point with band energies, 6 runs (14 atoms, 72 k-points): from 10 s (bands at 2 k-points) to 80 s (bands at 320 k-points) on 16 vCPUs, summing to 4.5 min.", "BoltzTraP2, band interpolation and Boltzmann transport (14 atoms, 6 bands, 576 irreducible k-points): 11 s on 4 vCPUs (AMD EPYC).", "Together these used 73 vCPU-minutes."]}}